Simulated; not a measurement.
{"step": "Si3H8* → SiH3SiHSiH3* + H*", "covered_by": "I*, 8 in the cell, or 5.2 a nm²", "face": "NbSi₂(10-12)", "about": "Part of a network of reactions for the thermal atomic layer deposition of NbSi2 on itself. The slab was cut from the crystal at rev-vdW-DF2's lattice (a = 4.810, c = 6.607 Å), and is 7.6 Å thick, with its lowest 52% of atoms held and Si outermost. In rev-vdW-DF2 it had the lowest surface energy, by only 1 to 3%, of 24 endings of 6 low-index faces that aren't polar, each in its smallest cell, at chemical potentials midway between those of the film's equilibria with its two neighbouring solids. In rev-vdW-DF2's tests of this slab with Cl, CO and an adatom, a finer k-mesh than the energies' moved an energy of adsorption by up to 0.006 eV (0.5%), a wider cell (where the site was the same) by 0.01 eV (1.0%), and more held layers by 0.03 eV (2.5%), where the percentages are of those energies' mean size.", "method": "Plane-wave PAW DFT in our DFT code. rev-vdW-DF2 made the structures and vibrations, from starts that learned potentials proposed, and r²SCAN+rVV10, optB88-vdW and RPBE are single points on those structures. optB88-vdW is close kin to rev-vdW-DF2, so their agreement shows little. RPBE has no dispersion, so it binds large fragments too weakly, to the slab and to each other. A star marks what is adsorbed. Energies are electronic, with no zero-point energy unless they say so. PET-MAD ran with D3 dispersion. The slab is Nb27Si60, with its lowest 45 atoms held, in a cell of 1.53 nm² by 27.5 Å, with a dipole correction. Its k-mesh is 2×2 shifted for structures and 3×3 shifted for energies, which are extrapolated from a Gaussian smearing of 0.2 eV. Each energy had a search for lower electronic states. rev-vdW-DF2's also tested for a magnet, and the other methods have spin only where it found one. In a bond or a structure the slab's atoms are marked (s) and the layer's (l), and z is from the slab's highest atom under the layer alone. Atoms count as bonded within 1.22 times the sum of their covalent radii plus 0.1 Å, and hollows of different stacking aren't told apart. Wavenumbers are with the slab held still, so by the reduced mass the stretch of a bond to one of its atoms is too low, by up to about half where that atom is much the lighter. The layer is held still too, so the stretch of a heavy atom's bond to one of its light atoms can be several times too low. The layer's copies are spectators, and whatever the equation names is added to them. Every structure has that same count, which stay whole on the slab but are arranged anew, and its energy is taken against the layer alone, as its own search arranged it, which needn't be the lowest way. What is added can squeeze the spectators into the rest of a small cell, which can cost more than on a wide face at this coverage. Only a metal atom that is added, bare or in a complex, may bond to spectators, and not if one of its ligands is their like. Any other bond to one counts as another species, and so as another step. Whether such a layer would form, or last at a process's temperature, isn't tested here. Each reactant and product is at its lowest found, in a cell of its own with the whole layer. But Si3H8* was sought by landing the free molecule, so a lower form may lie behind a barrier. A path may pass through such a form, and the values still count from the given one.", "the_layer_alone_in_rev-vdW-DF2": {"copies_by_their_bonds": {"I to 1 Nb and 1 Si": 6, "I to 1 Si": 2}}, "search": "The learned potential PET-MAD began 18 scans and 40 guesses with the bonds half made, tried tops in 64 further arrangements of the spectators, and refined the lowest. DFT tried 2 of its lowest paths, and a lower one may exist. Moves between sites, of the spectators too, are taken to be faster than the step.", "known_errors": ["Against 15 barriers of small molecules on Ru, Rh, Ir and NiAl, derived from measurements (three are those of functionals that match molecular beams, one of them RPBE), the mean absolute error was 0.41 eV (46% of the mean size) in rev-vdW-DF2, 0.50 (55%) in r²SCAN+rVV10, 0.35 (39%) in optB88-vdW and 0.16 (18%) in RPBE. On average rev-vdW-DF2 put the 7 from the gas 0.56 eV (77%) too low, the 5 splittings on the surface 0.29 eV (31%) too low and the 3 recombinations 0.28 eV (22%) too high. In rev-vdW-DF2, 29 differences between them of over 0.2 eV (0.87 on average) were 58% off, and 86% had the right sign. So rev-vdW-DF2 missed our pass mark (0.2 eV and 25%, with differences under 50% off and 85% right in sign). RPBE met it. Trends between faces are barely tested. No measured case had a halogen, a precursor or a large ligand, or was on Mo or a silicide.", "That check is of clean faces. Among spectators only two values were checked, water's binding among O on Ru and CO's barrier to burning among O on Rh (with 0.44 of a layer, against the measured 0.5), and the mean absolute error was 0.18 eV (20% of the mean size) in rev-vdW-DF2, 0.33 (37%) in r²SCAN+rVV10, 0.18 (21%) in optB88-vdW and 0.27 (30%) in RPBE. These are too few for a pass.", "A lower arrangement may exist. A fragment that is no step's reactant has seldom had such a start.", "Of 161 random states and tops on covered faces, a search twice as long from another seed found one lower by over 0.1 eV for 29 (18%), by 1.12 eV at most, and only a higher one for 25. It found one for 1 of the 2 that had none.", "In 14 random cases with no spin in the narrower cells, VASP's r²SCAN+rVV10 gave the saddles' heights over their two ends within 0.008 eV of this program's on average (1.0% of their mean size), and 0.04 eV at worst."], "outcome": "The top is a saddle that was converged on DFT's forces, with a negative curvature along its mode. DFT relaxations from its two sides gave the structures before and after it. Those could stop at 0.05 eV/Å, so either may be a shelf and no true minimum.", "top_above_the_reactants_eV": {"covered": {"rev-vdW-DF2": 0.39, "r²SCAN+rVV10": 0.39, "optB88-vdW": 0.51, "RPBE": 0.73, "range": "0.34 eV, 67% of their mean size (0.12 eV without RPBE)"}, "clean": {"rev-vdW-DF2": 0.19, "r²SCAN+rVV10": 0.13, "optB88-vdW": 0.23, "RPBE": 0.2}}, "top_above_the_free_molecule_eV": {"covered": {"rev-vdW-DF2": -0.16, "r²SCAN+rVV10": -0.16, "optB88-vdW": -0.18, "RPBE": 1.3, "range": "1.48 eV, 329% of their mean size (0.02 eV without RPBE)", "signs": "differ, but only by RPBE's"}, "clean": {"rev-vdW-DF2": -1.33, "r²SCAN+rVV10": -1.47, "optB88-vdW": -0.89, "RPBE": 0.04}}, "top_above_the_products_eV": {"covered": {"rev-vdW-DF2": 0.84, "r²SCAN+rVV10": 0.88, "optB88-vdW": 0.93, "RPBE": 0.89, "range": "0.09 eV, 10% of their mean size (0.09 eV without RPBE)"}, "clean": {"rev-vdW-DF2": 0.93, "r²SCAN+rVV10": 0.97, "optB88-vdW": 0.98, "RPBE": 1.1}}, "reaction_energy_eV": {"covered": {"rev-vdW-DF2": -0.45, "r²SCAN+rVV10": -0.5, "optB88-vdW": -0.42, "RPBE": -0.16, "range": "0.34 eV, 89% of their mean size (0.08 eV without RPBE)", "signs": "agree"}, "clean": {"rev-vdW-DF2": -0.73, "r²SCAN+rVV10": -0.85, "optB88-vdW": -0.75, "RPBE": -0.91}}, "rise_of_the_top_from_the_clean_face_eV": {"rev-vdW-DF2": 1.17, "r²SCAN+rVV10": 1.31, "optB88-vdW": 0.71, "RPBE": 1.27, "range": "0.60 eV, 54% of their mean size (0.60 eV without RPBE)", "signs": "agree"}, "rates": {"about": "By transition-state theory, at kT/h over the highest in free energy of the top and the two sides, with no tunnelling, diffusion or count of equivalent paths. Where two fragments meet, a constant is per site, and is to be multiplied by both coverages. The adsorbate's atoms vibrate harmonically on a rigid slab, with imaginary modes and those under 50 cm⁻¹ raised to that, which understates the entropy of what is loosely bound. They leave out the layer's own vibrations and the entropy of its arrangements.", "°C": [200, 300, 400], "forward": {"rev-vdW-DF2_zero_point_change_to_the_top_eV": -0.05, "rev-vdW-DF2_prefactor_over_the_top_at_300_°C_per_s": "1.6e+11", "log10_rate_constant_per_s": {"rev-vdW-DF2": [7.5, 8.2, 8.6], "r²SCAN+rVV10": [7.6, 8.2, 8.7], "optB88-vdW": [6.3, 7.1, 7.7], "RPBE": [3.9, 5.2, 6.1], "range": [3.7, 3.0, 2.6], "range_without_RPBE": [1.3, 1.1, 1.0]}}, "backward": {"rev-vdW-DF2_zero_point_change_to_the_top_eV": -0.05, "rev-vdW-DF2_prefactor_over_the_top_at_300_°C_per_s": "9.0e+12", "log10_rate_constant_per_s": {"rev-vdW-DF2": [4.5, 6.1, 7.1], "r²SCAN+rVV10": [4.1, 5.7, 6.8], "optB88-vdW": [3.5, 5.2, 6.4], "RPBE": [4.0, 5.6, 6.8], "range": [1.0, 0.9, 0.7], "range_without_RPBE": [1.0, 0.9, 0.7]}}, "from_the_gas": {"about": "Of an ideal gas that is trapped at every collision, and then either leaves or takes this step, on 15 sites a nm². It assumes a free way to where the path begins, which may be a ready hole in the layer, so the real chance may be orders of magnitude lower.", "collisions_per_site_and_s_at_10_Pa": [8400.0, 7600.0, 7000.0], "log10_chance_per_collision_if_the_way_in_is_free": {"rev-vdW-DF2": [-3.8, -4.0, -4.1], "r²SCAN+rVV10": [-3.9, -4.1, -4.2], "optB88-vdW": [-3.6, -3.8, -4.0], "RPBE": [-19.4, -16.9, -15.1], "range": [15.8, 13.1, 11.1], "range_without_RPBE": [0.3, 0.3, 0.2]}}}, "in_rev-vdW-DF2": {"apart": {"Si3H8*": "it lies clear of the slab", "H*": "H to 1 Si", "SiH3SiHSiH3*": "Si to 1 Nb and 1 Si; H to 1 Nb"}, "along_the_path": {"before": {"eV_against_the_top_on_the_structures_mesh": -0.09, "parting_Si5–H6_Å": 1.59, "bonded": "Si to 1 Nb; H to 1 Nb"}, "top": {"eV_against_the_top_on_the_structures_mesh": 0.0, "parting_Si5–H6_Å": 1.85, "bonded": "Si to 1 Nb; H to 1 Nb"}, "after": {"eV_against_the_top_on_the_structures_mesh": -0.22, "parting_Si5–H6_Å": 2.83, "bonded": "Si to 1 Nb and 1 Si; H to 1 Nb and 1 Si"}}, "at_the_top": {"bonds_to_the_slab_Å": {"Si5–Nb(s)": [2.86], "H6–Nb(s)": [1.87]}, "own_bonds_Å": {"Si1–H2": 1.5, "Si1–H3": 1.49, "Si1–H4": 1.49, "Si1–Si5": 2.36, "Si5–H6": 1.85, "Si5–H7": 1.5, "Si5–Si8": 2.4, "Si8–H9": 1.5, "Si8–H10": 1.49, "Si8–H11": 1.49}, "bader_charge_e": -0.32, "bader_charges_e": {"Si1": 1.94, "Si5": 0.73, "Si8": 1.96}, "work_function_eV": {"the_layer_alone": 4.75, "with_it": 4.91}, "wavenumbers_cm-1": "340i 66 71 89 110 144 186 207 217 305 369 410 446 465 488 499 545 650 666 821 848 891 906 912 925 1538 2088 2106 2119 2143 2156 2180 2183", "to_the_nearest_spectators_Å": ["H4–I(l) 3.05", "H7–I(l) 3.16", "H11–I(l) 3.36"], "structure_Å": "Si1 0.00 0.00 3.04; H2 -1.47 0.22 3.26; H3 0.63 -0.23 4.37; H4 0.18 -1.22 2.20; Si5 0.94 1.90 2.00; H6 2.33 1.46 0.86; H7 -0.05 3.03 2.09; Si8 2.53 2.47 3.70; H9 2.14 3.82 4.23; H10 2.36 1.49 4.81; H11 3.97 2.51 3.30; Nb(s) 1.53 1.83 -0.80; I(l) 0.61 -4.23 2.38; I(l) -0.11 6.10 1.36; I(l) 7.14 3.19 2.42"}}, "notes": ["Si3H8* is bound differently on the clean face (Si to 2 Nb and 1 Si (×2); H to 1 Nb (×4); Si to 1 Si), so the two faces' values are of unlike states.", "In RPBE the reactant lies above the free molecule at this structure, so barriers and rates from that state mean little there."], "doubts": ["The barrier to getting through the layer from the gas has no estimate here, and may be what limits this step.", "Some of these results are doubtful; see the notes after them."], "notes_on_the_results": {"doubts": ["In rev-vdW-DF2 2 of 5 starts of Si3H8* didn't stay as they were. The lowest of those became SiH3SiH2SiH2* + H*, 0.10 eV below the given state, which may be short-lived.", "In rev-vdW-DF2 2 of 5 starts of Si3H8* on the clean face didn't stay as they were. The lowest of those became SiH3SiH2* + SiH2* + H*, 0.49 eV below the given state, which may be short-lived.", "On PET-MAD 33 of 112 starts of Si3H8* on the clean face broke up, so it may split as it lands. Its state is only the lowest that stayed whole.", "SiH3SiHSiH3*, with the layer, moves an atom of the slab by about 0.81 Å, so it doesn't simply lie on the face as that was cut.", "In rev-vdW-DF2 2 of 5 starts of SiH3SiHSiH3* on the clean face didn't stay as they were. The lowest of those became SiH3SiHSiH2* + H*, 0.54 eV below the given state, which may be short-lived."]}, "run_times": ["a search for a fragment's layers with the learned potential PET-MAD (103 atoms): 1,825 s on 16 vCPUs (AMD EPYC).", "anneals by molecular dynamics, and relaxations with a learned potential, and not DFT (95 atoms): 102 s on one shared H100.", "relaxations with a learned potential, and not DFT (95 atoms): 1 s on one shared H100.", "rev-vdW-DF2 relaxation of a slab in our DFT code, 5 runs (95 atoms): 98 to 188 s each on 16 vCPUs (AMD EPYC, Intel Xeon).", "rev-vdW-DF2 single point on a slab in our DFT code, with a search for lower electronic states, 4 runs (95 to 106 atoms): 45 to 353 s each on 16 vCPUs (AMD EPYC).", "a search for a fragment's poses with the learned potential PET-MAD (98 atoms): 1,390 s on 16 vCPUs (AMD EPYC).", "a search for a step's saddles with the learned potential PET-MAD, 2 runs (98 to 106 atoms): 2,469 to 4,510 s each on 16 vCPUs (AMD EPYC, Intel Xeon).", "a search for a fragment's poses among spectators with the learned potential PET-MAD (106 atoms): 1,109 s on 16 vCPUs (AMD EPYC).", "rev-vdW-DF2 search for a saddle and its ends in our DFT code, with the learned potential PET-MAD choosing the steps (106 atoms): 1,347 s on 16 vCPUs (Intel Xeon).", "r²SCAN+rVV10 single point on a slab in our DFT code, with a search for lower electronic states, 2 runs (95 to 106 atoms): 196 to 211 s each on 16 vCPUs (AMD EPYC, Intel Xeon).", "optB88-vdW single point on a slab in our DFT code, with a search for lower electronic states, 2 runs (95 to 106 atoms): 77 to 167 s each on 16 vCPUs (AMD EPYC, Intel Xeon).", "RPBE single point on a slab in our DFT code, with a search for lower electronic states, 2 runs (95 to 106 atoms): 72 to 89 s each on 16 vCPUs (Intel Xeon).", "rev-vdW-DF2 force constants of an adsorbate by finite differences in our DFT code, 2 runs (106 atoms): 969 to 1,467 s each on 16 vCPUs (Intel Xeon)."]}